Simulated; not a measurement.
{"formula": "Cr2RuSe4", "space_group": "P-1", "property": "band gap", "method": {"name": "HSE06, without phonons or spin–orbit coupling", "program": "dft", "known_error": "In our tests on 44 magnetic insulators of 3d metals, HSE06 missed the measured gap, mostly an edge of absorption, by 0.7 eV on average, and was usually too wide."}, "notes": ["Whether the gap is direct is judged in the zone of the magnetic cell, which is twice as large as the crystal's primitive cell and folds its bands.", "HSE06 can open a false gap in a magnetic chalcogenide, pnictide or intermetallic compound of V, Cr, Fe, Co or Ni that is really a metal, or make a real gap far too wide: in one of our tests three times the measured one.", "The remaining notes are on the crystal's structure and ground state.", "r²SCAN can choose the wrong magnetic order, or give one to a crystal that really has none."], "caution": "The crystal's structure or ground state is in some doubt; see the notes after the results.", "structure": {"cell": {"a": 6.679, "b": 6.687, "c": 6.516, "alpha": 93.64, "beta": 93.17, "gamma": 93.17}, "sites": [["Cr", "2i", 0.0915, 0.2827, 0.4469], ["Cr", "2i", 0.2836, 0.9556, 0.5979], ["Ru", "2i", 0.0484, 0.9141, 0.2468], ["Se", "2i", 0.1219, 0.7837, 0.8764], ["Se", "2i", 0.2279, 0.6325, 0.3863], ["Se", "2i", 0.2774, 0.2817, 0.7811], ["Se", "2i", 0.368, 0.1268, 0.2759]], "relaxed_in": "r²SCAN", "starting_structure": "a guess, made by putting other elements into another crystal's structure, and relaxing or resizing it with learned potentials"}, "values": {"band_gap_eV": 0.66, "gap_type": "indirect", "least_direct_gap_eV": 0.86}, "ground_state": {"method": "r²SCAN", "program": "dft", "energy_above_hull_meV_per_atom": 106, "band_gap_eV": 0.21, "magnetic_order": "antiferromagnetic"}, "notes_on_the_results": {"notes": ["The remaining notes are on the crystal's structure and ground state.", "Calculated moments can open a gap as narrow as this crystal's in one that is really a metal, as r²SCAN's do in TaSe₂, though a real gap may also be wider."]}, "run_times": {"this_property": ["HSE06 single point with band energies, 2 runs (28 atoms, 18 k-points, spin-polarised): 1.8 min (bands at 7 k-points) and 2.0 min (bands at 8 k-points) on 32 vCPUs (AMD EPYC).", "PBEsol+U single point, 6 runs (28 atoms, 6 k-points, spin-polarised): 18 to 26 s each on 4 vCPUs (AMD EPYC), summing to 2.3 min.", "PBEsol+U search for the lowest filling of the orbitals (28 atoms, 6 k-points, spin-polarised, light settings): 2.4 min on 16 vCPUs (AMD EPYC).", "HSE06 single point with band energies (28 atoms, 18 k-points, bands at 8 k-points, spin-polarised): 21 min on 32 vCPUs (AMD EPYC).", "Together these used 14 vCPU-hours."]}}